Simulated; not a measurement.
{"formula": "LiLa2IrO6", "space_group": "P2_1/c", "property": "surface energy and band edges", "of": {"face": "(0 0 1)", "terminations": ["La2O2, with 2 O at 1.64 Å beneath it as cut", "2 O, with LiIr at 0.34 Å beneath it as cut"]}, "method": {"name": "r²SCAN on a slab, with HSE06 for the band edges that are marked so", "program": "dft", "known_error": "Magnets with a gap are untested, and on ten faces of other crystals ionisation energies were on average 0.8 eV too low in r²SCAN and 0.4 eV off in HSE06, and up to 1.7 and 1.1 too low."}, "notes": ["The slab was started in the crystal's magnetic order, and no other was tried at the face.", "The moments are sizes, for each element's outermost atoms, however deep those lie. Each is within a sphere whose radius is about 0.4 of its atom's shortest bond, so a change in that bond at the face changes the value by that alone.", "The cut breaks 19.3 La–O (2.42 to 2.78 Å), 3.2 Ir–O (1.99 Å) and 3.2 Li–O (2.07 Å) bonds per nm², for the two new faces together.", "The slab's two sides differ, so its energy and stress are their means, and any pair of numbers is in the order of the terminations.", "The slab's atoms weren't shaken in DFT, so any distortion that orders the orbitals at the face may have been missed. In our tests with a U on six faces whose ions have a choice of orbitals, shaking lowered two surface energies, by 12 and 23%.", "The slab is bare and stoichiometric. A learned potential (PET-OMat) chose its cut and starting positions, from which r²SCAN relaxed it, with its middle held. A reconstruction may have been missed.", "The values leave out spin–orbit coupling.", "The remaining notes are on the crystal's structure and ground state.", "The magnetic orders were compared without spin–orbit coupling, which is strong on Ir, and can change which is lowest.", "r²SCAN can choose the wrong magnetic order, or give one to a crystal that really has none."], "caution": "Some of these results are doubtful; see the notes after them.", "structure": {"cell": {"a": 5.528, "b": 5.627, "c": 9.566, "beta": 124.04}, "sites": [["Li", "2a", 0, 0, 0], ["La", "4e", 0.2366, 0.0505, 0.7456], ["Ir", "2d", 0.5, 0, 0.5], ["O", "4e", 0.1663, 0.1993, 0.4558], ["O", "4e", 0.2679, 0.7203, 0.4592], ["O", "4e", 0.3325, 0.0171, 0.2541]], "relaxed_in": "r²SCAN", "starting_structure": "a measured one from the Crystallography Open Database", "slab": {"atoms": 120, "thickness_A": 23.8, "surface_cell": {"a": 5.53, "b": 11.25, "gamma": 90.0}}}, "values": {"mean_surface_energy_J_per_m2": 1.45, "ionisation_energy_eV": [3.35, 6.01], "electron_affinity_eV": [2.96, 5.62], "ionisation_energy_hse06_eV": [4.22, 6.84], "electron_affinity_hse06_eV": [2.64, 5.26], "mean_tensile_surface_stress_averaged_over_directions_N_per_m": 1.4, "outer_atoms_move_out_from_slab_middle_A": [{"O": {"least": 0.18, "greatest": 0.29}, "La": {"least": -0.27, "greatest": -0.16}}, {"O": {"least": -0.13, "greatest": 1.04}}], "moment_within_spheres_of_topmost_atoms_μB": [{"Ir": 0.45}, {"Ir": 0.29}], "their_moment_within_spheres_in_the_crystal_μB": [{"Ir": 0.8}, {"Ir": 0.8}]}, "ground_state": {"method": "r²SCAN", "program": "dft", "energy_above_hull_meV_per_atom": 0, "magnetic_order": "antiferromagnetic"}, "notes_on_the_results": {"notes": ["Those differ slightly, which adds to the error of any difference between the runs, and can by itself fail a check.", "Relaxing moves O atoms by up to 1.6 Å, so the values are of a face that has rearranged, and may no longer end as it was cut.", "The remaining notes are on the crystal's structure and ground state.", "The ground state's band edges weren't searched for again with spin–orbit coupling, so its gap with that may be too wide.", "Without a U, the gap in r²SCAN of a compound with moments on an open d shell can be several times too narrow.", "By the formula's charges, its Ir has four 5d electrons, and in an octahedron spin–orbit coupling usually leaves such an ion with no moment (J = 0). So the real crystal may well have no moments on Ir, and no order of them. In our tests K₂OsBr₆ and Ba₂YIrO₆ kept their moments even with the coupling, though both are really non-magnetic (Warzanowski et al., doi:10.1103/PhysRevB.108.125120, 2023; and Hammerath et al., arXiv:1707.06027, 2017)."]}, "run_times": {"this_property": ["The learned potential PET-OMat, first guess at the structure, which DFT may not use (40 atoms): 14 s on 4 vCPUs (AMD EPYC).", "The learned potential PET-OMat, screening and relaxations of candidate slabs, 4 runs: from 2.0 min (at most 96 atoms, 1 face) to 13 min (at most 200 atoms, 10 faces) on 16 vCPUs (AMD EPYC), summing to 22 min.", "r²SCAN single point, 18 runs (spin-polarised): from 50 s (40 atoms, 9 k-points, cell with vacuum) to 46 min (200 atoms, 12 k-points, cell with vacuum) on 16 vCPUs, summing to 2.1 h.", "r²SCAN single point, 5 runs (spin-polarised, cell with vacuum): from 10 min to 27 min (both of those: 200 atoms, 30 k-points) on 32 vCPUs (Intel Xeon), summing to 86 min.", "r²SCAN relaxation in a fixed cell, 9 runs (spin-polarised, cell with vacuum): from 57 s (40 atoms, 12 k-points, 8 steps) to 22 min (80 atoms, 28 k-points, 11 steps) on 16 vCPUs, summing to 70 min.", "r²SCAN relaxation in a fixed cell, 3 runs (spin-polarised, cell with vacuum): from 17 min (200 atoms, 8 k-points, 8 steps) to 41 min (120 atoms, 28 k-points, 15 steps) on 32 vCPUs (Intel Xeon), summing to 87 min.", "HSE06 single point with band energies (40 atoms, 18 k-points, bands at 3 k-points, spin-polarised): 2.5 min on 32 vCPUs (Intel Xeon).", "r²SCAN single point with band energies, 5 runs (spin-polarised): from 26 s (40 atoms, 18 k-points, bands at 1 k-point) to 49 min (200 atoms, 12 k-points, bands at 14 k-points, cell with vacuum) on 16 vCPUs (Intel Xeon), summing to 81 min.", "HSE06 single point (120 atoms, 8 k-points, spin-polarised, cell with vacuum): 22 min on 32 vCPUs (AMD EPYC).", "HSE06 single point, 3 runs (spin-polarised, cell with vacuum): from 5.3 min (80 atoms, 6 k-points) to 28 min (120 atoms, 3 k-points) on 16 vCPUs, summing to 40 min.", "r²SCAN single point, with its SCF unconverged (120 atoms, 18 k-points, spin-polarised, cell with vacuum): 2.4 h on 16 vCPUs (Intel Xeon).", "r²SCAN single point, 3 runs (120 atoms, spin-polarised, cell with vacuum): from 2.3 h to 3.0 h (both of those: 50 k-points) on 32 vCPUs (Intel Xeon), summing to 8.0 h.", "r²SCAN single point (120 atoms, 18 k-points, spin-polarised, cell with vacuum): 1.8 h on 16 vCPUs (Intel Xeon).", "Together these used 519 vCPU-hours.", "These runs were for 5 cuts of its faces together."]}}